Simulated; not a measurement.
{"formula": "YMn2Pd9", "space_group": "P4/mmm", "property": "magnetocrystalline anisotropy and orbital moments", "method": {"name": "r²SCAN with spin–orbit coupling, in the projected form, by second variation, summed by tetrahedra", "program": "dft", "known_error": "On 20 ferromagnetic metals in our tests, given their measured structures and orders, it had the measured easy direction for 16 and the anisotropy constant within a factor of two for 10, but another order can reverse its sign. r²SCAN has no unique form for spins that can tilt. On 60 random magnets with small cells, in the DFT code but with smearing, older PAW data and coarser k-meshes, the spin–orbit part in its multicollinear form, which we trust less, differed from the projected form's by a median of 21%, and had the other sign for 6. In the projected form, second variation came within 10% of self-consistent runs for 56 of the 58 of those that had both."}, "notes": ["The anisotropy is for 0 K, and includes the dipolar energy. We haven't tested the orbital moments against measurements.", "An element's sites are numbered as they come in the structure.", "The remaining notes are on the crystal's structure and ground state.", "r²SCAN can give a metal moments that are too large, or that the real one lacks, and can choose the wrong order."], "structure": {"cell": {"a": 3.987, "c": 11.809}, "sites": [["Y", "1a", 0, 0, 0], ["Mn", "2g", 0, 0, 0.3406], ["Pd", "1c", 0.5, 0.5, 0], ["Pd", "2e", 0, 0.5, 0.5], ["Pd", "2h", 0.5, 0.5, 0.3388], ["Pd", "4i", 0, 0.5, 0.1791]], "relaxed_in": "r²SCAN", "starting_structure": "a calculated one from the Alexandria database"}, "values": {"anisotropy_constant_MJ_per_m3": -0.12, "anisotropy_energy_meV_per_magnetic_atom": -0.069, "easy_plane_at_right_angles_to": "c", "direction_is_clear_of_the_k_point_error": true, "orbital_moments_μB": {"spins along c": {"Mn": 0.013, "Pd2": 0.017, "Pd3": 0.012, "Pd4": 0.008}, "spins along a": {"Mn": 0.012, "Pd2": 0.016, "Pd3": 0.016, "Pd4": 0.005}}}, "ground_state": {"method": "r²SCAN", "program": "dft", "energy_above_hull_meV_per_atom": 18, "magnetic_order": "antiferromagnetic"}, "notes_on_the_results": {"notes": ["In the calculated order, spins are parallel out to 7.97 Å, and opposed in all of the Mn–Mn pairs at 8.04 Å and in none at 8.82 Å. The real crystal's pattern can be another.", "Spin–orbit coupling is added to the collinear state by second variation. In r²SCAN the spin moments within atomic spheres are Mn ±4.18, Pd2 ±0.21, Pd3 ±0.18, Pd4 ±0.09 μB.", "The spins lie in the plane at right angles to c. Along c they cost 0.069 meV per magnetic atom more, so K = −0.117 MJ/m³, to within about 0.008 from the k-points and how they are summed.", "In meV per magnetic atom, the energy along a less that along c is made of +0.042 from spin–orbit coupling in second variation with smearing, +0.009 from removing the smearing and −0.120 from the dipolar fields between the atoms (without a sample's shape). Half the change in each element's spin–orbit energy is Y +0.005, Mn +0.003, Pd +0.041. That splits what two elements cause together equally between them, and would add up to the first part if second order were exact.", "Orbital moments are means over a site's atoms, projected on orthogonalised (Löwdin) atomic orbitals, in second variation, and positive where parallel to the atom's spin.", "The dipolar part is summed over the spin density of the run without spin–orbit coupling. It leaves out each atom's field on itself, taking an atom to be all the points that lie nearest to it.", "In its projected form, r²SCAN sees the spin density only along the direction that is being tested, so a tilt of the spins away from that direction has no exchange field.", "The finest k-mesh has 784 points. The directions' energies are summed on it by tetrahedra, which have no smearing but converge more slowly with the k-mesh. The density, the spin and orbital moments and the elements' shares have a Gaussian smearing of 0.1 eV. The PAW data and the cutoff, of 528 eV, are the defaults of the DFT code."]}, "run_times": {"this_property": ["r²SCAN single point (24 atoms, 98 k-points, spin-polarised): 70 s on 8 vCPUs (Intel Xeon).", "NumPy and SciPy, dipolar sum over the spin density: 20 s on 8 vCPUs (Intel Xeon).", "r²SCAN single point with force-theorem magnetic anisotropy, continued from the converged state, 2 runs (24 atoms, 98 k-points, spin-polarised): 3.6 min and 10 min (784-point k-mesh for the non-self-consistent bands) on 8 vCPUs (Intel Xeon).", "Together these used 2.0 vCPU-hours."]}}